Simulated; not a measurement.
{"formula": "SiP", "space_group": "Cmc2_1", "property": "lattice thermal conductivity", "of": {"temperature_K": 600}, "method": {"name": "the phonons' Boltzmann equation with three-phonon, four-phonon and isotope scattering, and wave-like tunnelling between branches, on forces from r²SCAN+rVV10", "program": "The DFT code, phono3py 4.13 and FourPhonon 1.3, with our own scripts for the force constants", "known_error": "In our test of r²SCAN+rVV10 near 300 K on 14 crystals of layers or chains, and none of molecules, it was typically a factor of 1.4 from the measured value, and mostly too high."}, "notes": ["The conductivity is a mean over directions, for the perfect lattice as it is at 0 K, whether or not that survives to this temperature.", "The force constants were fitted to the forces in 70 randomly displaced supercells, with Born charges found by perturbation theory with r²SCAN.", "Across weak bonds the value is the least sure: in three layered crystals, other random supercells moved it by 11 to 24%, and the ratio of the best direction to the worst by up to 37%.", "The strongest bonds set the cubic forces' share, which says little of a loosely held atom.", "The carriers' medians are weighted by the heat that each mode carries, and that of the free path needn't be the product of the other two. These medians follow whichever modes still carry the heat, so more scattering can raise them.", "The carriers' speed along a direction is only its part that way, and the figures that name no direction are of the mean.", "Branches are counted from the lowest at each wavevector.", "The phonons' mesh has 270 wavevectors, and a listed mode's share of the heat is that of all its equivalent wavevectors together. The modes nearest Γ also stand for the longer waves that the mesh misses, so their shares, and those of the lowest frequencies, depend on the mesh.", "Tunnelling between branches is in the conductivity, and is left out of the shares of the heat and of the medians.", "The grains' walls are taken to scatter every phonon. The values by axis within one grain have the bulk crystal's tunnelling.", "Wavevectors q are in the reciprocal axes of the conventional cell.", "The remaining notes are on the crystal's structure and ground state.", "The gap in r²SCAN+rVV10 is typically 20 to 30% too narrow, by our tests."], "structure": {"cell": {"a": 3.518, "b": 20.508, "c": 13.829}, "sites": [["Si", "4a", 0, 0.0599, 0], ["Si", "4a", 0, 0.1707, 0.0416], ["Si", "4a", 0, 0.202, 0.6129], ["Si", "4a", 0, 0.205, 0.4438], ["Si", "4a", 0, 0.4326, 0.9288], ["Si", "4a", 0, 0.4356, 0.0981], ["P", "4a", 0, 0.0004, 0.6401], ["P", "4a", 0, 0.1138, 0.3521], ["P", "4a", 0, 0.2311, 0.9018], ["P", "4a", 0, 0.3106, 0.6423], ["P", "4a", 0, 0.3444, 0.1897], ["P", "4a", 0, 0.4589, 0.3993]], "relaxed_in": "r²SCAN+rVV10", "starting_structure": "a measured one from the Crystallography Open Database"}, "values": {"conductivity_W_per_m_K": 18, "conductivity_by_axis_W_per_m_K": {"a": 39, "b": 14, "c": 1.5}, "isotopically_pure_conductivity_W_per_m_K": 18, "conductivity_in_100_nm_grains_W_per_m_K": 9.1, "conductivity_by_axis_within_one_100_nm_grain_W_per_m_K": {"a": 21, "b": 5.4, "c": 0.66}, "frequency_below_which_heat_is_carried_in_100_nm_grains_cm-1": {"50%": 107, "90%": 206}, "percent_of_heat_by_the_lowest_three_branches_in_100_nm_grains": 29, "lattice_thermal_diffusivity_mm2_per_s": 9.6, "isochoric_heat_capacity_MJ_per_m3_K": 1.88, "heat_carriers": {"median_free_path_nm": 92, "median_speed_km_per_s": 3.6, "median_lifetime_ps": 18, "percent_of_heat_capacity_that_carries_half_the_heat": 1.3}, "heat_carriers_along_the_best_direction": {"median_speed_km_per_s": 3.4, "median_lifetime_ps": 16, "percent_of_heat_capacity_that_carries_half_the_heat": 1.6}, "heat_carriers_along_the_worst_direction": {"median_speed_km_per_s": 1.7, "median_lifetime_ps": 46, "percent_of_heat_capacity_that_carries_half_the_heat": 0.08}, "frequency_below_which_heat_is_carried_cm-1": {"50%": 70, "90%": 185}, "percent_of_heat_by_frequency_cm-1": {"0 to 25": 4, "25 to 50": 21, "50 to 75": 27, "75 to 100": 11, "100 to 125": 14, "125 to 150": 5, "150 to 175": 5, "175 to 200": 7, "200 to 225": 4, "over 225": 3}, "percent_of_heat_by_branch": {"1": 10, "2": 13, "3": 12, "4": 9, "5": 18, "6": 7, "7 to 72": 32}, "modes_that_carry_the_most_heat": [{"branch": 5, "at": "q = (1/15, 0, 1/3)", "equivalent_wavevectors": 4, "frequency_cm-1": 55, "speed_km_per_s": 7.5, "lifetime_ps": 51, "percent_of_heat": 4.0}, {"branch": 4, "at": "q = (0, 1/3, 0)", "equivalent_wavevectors": 2, "frequency_cm-1": 39, "speed_km_per_s": 7.0, "lifetime_ps": 140, "percent_of_heat": 3.6}, {"branch": 5, "at": "q = (1/15, 1/3, 1/3)", "equivalent_wavevectors": 8, "frequency_cm-1": 65, "speed_km_per_s": 6.8, "lifetime_ps": 27, "percent_of_heat": 3.0}, {"branch": 5, "at": "q = (1/15, 0, 0)", "equivalent_wavevectors": 2, "frequency_cm-1": 52, "speed_km_per_s": 7.6, "lifetime_ps": 72, "percent_of_heat": 2.8}, {"branch": 5, "at": "q = (0, 1/3, 1/3)", "equivalent_wavevectors": 4, "frequency_cm-1": 45, "speed_km_per_s": 5.8, "lifetime_ps": 50, "percent_of_heat": 2.5}, {"branch": 5, "at": "q = (1/15, 1/3, 0)", "equivalent_wavevectors": 4, "frequency_cm-1": 63, "speed_km_per_s": 7.0, "lifetime_ps": 38, "percent_of_heat": 2.2}, {"branch": 2, "at": "q = (0, 1/3, 0)", "equivalent_wavevectors": 2, "frequency_cm-1": 23, "speed_km_per_s": 4.1, "lifetime_ps": 230, "percent_of_heat": 2.1}, {"branch": 2, "at": "q = (1/15, 1/3, 0)", "equivalent_wavevectors": 4, "frequency_cm-1": 39, "speed_km_per_s": 4.6, "lifetime_ps": 77, "percent_of_heat": 1.9}], "heat_capacity_weighted_anharmonic_linewidth_percent_of_frequency": 0.96, "cubic_forces_at_classical_thermal_displacements_percent_of_harmonic": 19, "four_phonon_percent_of_heat_carrying_phonons_scattering": 11, "tunnelling_percent_of_conductivity": 1}, "ground_state": {"method": "r²SCAN+rVV10", "program": "dft", "energy_above_hull_meV_per_atom": 0, "magnetic_order": "none"}, "notes_on_the_results": {"notes": ["The conductivity would be 16% higher without four-phonon scattering, and 14% lower in the relaxation-time approximation.", "Our own correction for the longest sound waves, which phono3py's mesh samples poorly, gives 11% of the conductivity.", "By the fitted force constants, the lowest optical mode at Γ is 30 cm⁻¹, moving the atoms mostly along a, with 52% of its kinetic energy on P and 48% on Si; and the lowest mode of the waves that double the cell, at q = (0, 0, 1/2), is 21 cm⁻¹, moving the atoms mostly along a, with 52% of its kinetic energy on P and 48% on Si. Under 40 cm⁻¹ the fit can be off by tens of cm⁻¹, and can hide a weak instability.", "A separate calculation of its harmonic spectrum, by frozen waves, found no imaginary mode at its own wavevectors."]}, "run_times": {"this_property": ["Drawing of randomly displaced supercells: 2 s on 4 vCPUs (Intel Xeon).", "r²SCAN+rVV10 single point, 74 runs: from 9 s (72 atoms, 5 k-points) to 62 s (120 atoms, 12 k-points) on 16 vCPUs (AMD EPYC), summing to 24 min.", "r²SCAN DFPT permittivity and Born charges with their ground state (24 atoms, 40 k-points, further k-points of its own for the field's response): 90 s on 16 vCPUs (AMD EPYC).", "phono3py and FourPhonon, phonon Boltzmann transport with three-phonon scattering and randomly sampled four-phonon processes, after a fit of force constants to given forces (24 atoms, 270 three-phonon q-points): 6.5 min on 16 vCPUs (AMD EPYC).", "Together these used 8.5 vCPU-hours."]}}